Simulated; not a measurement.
{"material": "amorphous Si₀.₈Hf₀.₂O₂ on Ge₇Sn", "family": "amorphous insulators on silicon, germanium and other cubic channels", "design": {"channel": "Ge7Sn", "host": "Si", "guest": "Hf", "share": 0.2, "nitrogen": 0}, "what": "one cell of amorphous Si₀.₈Hf₀.₂O₂", "formula": "Hf7O70Si28", "method": "Quenched from the melt with the learned potential PET-MAD, which also gave the vibrations, and relaxed with its cell in r²SCAN (our DFT code). The gap with vibrations is from one snapshot, so its difference from the gap at rest is noisy. A gap is at Γ. It passes over one filled level for every 20 anions, and up to as many empty ones that are spread over fewer than ten atoms. The optical permittivity is from r²SCAN in VASP.", "check_against_measurements": {"summary": "This method failed its check, against internal photoemission from one group on 12 channels and photoemission from seven groups on silicon. Between channels, a change in the insulator's conduction edge over the channel's valence edge was 0.68 eV off (root mean square), where 0.5 was allowed and predicting no change gives 0.70. A change of insulator was 0.69 eV off for electrons, against 0.64, and 0.87 for holes, against 0.92. Without silica, both were about twice as far off as predicting no change. Against internal photoemission, the conduction edges of insulators other than silica lay 0.5 eV too low on silicon, on average, and 0.5 eV too high on germanium. Barriers for holes were 0.7 eV too high on average, and Al₂O₃'s and HfO₂'s on silicon 0.9 to 2.3 eV too high. Nine of the alloy channels weren't compared, SiGe among them. The channel's gap, which the barrier for electrons subtracts, is unchecked, as are the density, the permittivity and the bonds.", "properties": {}}, "caveats": ["By our own rule, a cell is partly crystallised if its cations' strongest Bragg peak is over half a perfect crystal's. Glassy ones have 0.15 to 0.4 of it, and some lie between.", "The hybrid's gaps of these glasses can miss those of real films by about 2 eV either way. Silica's is 9.9 eV against a measured 8.9 (Afanas'ev and Stesmans, 2000)."], "quench_ps": 13.8, "partly_crystallised": false, "density_g_cm3": 3.177, "optical_permittivity_zz": 2.254, "gap_ev": {"r2scan": 5.958, "hse06": 7.127, "dielectric_dependent_pbe0": 9.738, "dielectric_dependent_pbe0_with_vibrations": 9.337}, "cations": {"Hf": {"anions_around": 5.571, "median_bond_angstrom": 2.011}, "Si": {"anions_around": 4.0, "median_bond_angstrom": 1.617}}, "largest_force_left_ev_angstrom": 0.031, "structure_from_learned_potential": {"lattice_angstrom": [[11.772, 0.0, 0.0], [0.0, 11.772, 0.0], [0.0, 0.0, 11.772]], "sites_fractional": [["O", 0.2427, 0.7299, 0.1497], ["O", 0.4059, 0.6177, 0.9077], ["O", 0.9859, 0.4036, 0.9793], ["O", 0.2633, 0.2501, 0.5886], ["O", 0.8873, 0.2206, 0.8894], ["O", 0.3157, 0.9203, 0.5229], ["O", 0.4248, 0.2087, 0.9715], ["Si", 0.0756, 0.9367, 0.9408], ["Si", 0.9352, 0.847, 0.3043], ["O", 0.0864, 0.3691, 0.555], ["Si", 0.8939, 0.5516, 0.4444], ["O", 0.8683, 0.8225, 0.4232], ["O", 0.6151, 0.5125, 0.6492], ["Si", 0.2147, 0.862, 0.4461], ["Si", 0.3423, 0.5492, 0.6061], ["O", 0.8348, 0.5657, 0.0523], ["Si", 0.4591, 0.0896, 0.6983], ["O", 0.3395, 0.0336, 0.7361], ["O", 0.3029, 0.5696, 0.2901], ["O", 0.6798, 0.7306, 0.3396], ["Si", 0.9239, 0.2881, 0.0089], ["Si", 0.6794, 0.8885, 0.0527], ["Si", 0.4376, 0.495, 0.962], ["O", 0.8197, 0.648, 0.7557], ["O", 0.6777, 0.7925, 0.5613], ["O", 0.211, 0.5817, 0.5897], ["Si", 0.9616, 0.5373, 0.0089], ["O", 0.2088, 0.2346, 0.03], ["O", 0.6841, 0.9178, 0.9183], ["O", 0.0336, 0.6806, 0.6885], ["Hf", 0.677, 0.6671, 0.6767], ["O", 0.8719, 0.5614, 0.3123], ["O", 0.5316, 0.4364, 0.8781], ["O", 0.7663, 0.1535, 0.2108], ["Si", 0.9599, 0.3833, 0.6054], ["O", 0.3353, 0.0988, 0.3883], ["Hf", 0.8033, 0.0414, 0.9076], ["O", 0.9178, 0.2639, 0.6603], ["O", 0.1327, 0.1962, 0.4201], ["Hf", 0.5695, 0.8473, 0.2649], ["O", 0.283, 0.7779, 0.3639], ["O", 0.3581, 0.8138, 0.8031], ["O", 0.4062, 0.643, 0.6788], ["Si", 0.9483, 0.6017, 0.7612], ["Si", 0.7534, 0.7531, 0.4545], ["Si", 0.4074, 0.0041, 0.4634], ["Hf", 0.5117, 0.0655, 0.9649], ["O", 0.548, 0.0676, 0.7988], ["O", 0.7214, 0.3132, 0.7576], ["O", 0.0188, 0.6004, 0.4794], ["Si", 0.1271, 0.1462, 0.0954], ["O", 0.1763, 0.1255, 0.221], ["Si", 0.3227, 0.703, 0.2559], ["Si", 0.3085, 0.2791, 0.9499], ["O", 0.1528, 0.9742, 0.3917], ["O", 0.4871, 0.4953, 0.0882], ["O", 0.9558, 0.4737, 0.7081], ["O", 0.4042, 0.5248, 0.4862], ["O", 0.7954, 0.6289, 0.509], ["O", 0.6736, 0.7678, 0.1141], ["O", 0.9901, 0.6005, 0.8902], ["O", 0.8904, 0.7673, 0.1985], ["Si", 0.184, 0.3021, 0.4873], ["Hf", 0.0772, 0.7348, 0.1434], ["O", 0.3632, 0.4303, 0.6834], ["O", 0.0492, 0.5764, 0.1052], ["O", 0.482, 0.0625, 0.5665], ["O", 0.2596, 0.3808, 0.4042], ["O", 0.9198, 0.9831, 0.2719], ["O", 0.6752, 0.1487, 0.0039], ["Hf", 0.7704, 0.6311, 0.1931], ["Si", 0.5517, 0.4326, 0.1933], ["O", 0.3716, 0.9771, 0.9483], ["O", 0.4537, 0.2373, 0.699], ["O", 0.9993, 0.2012, 0.0845], ["O", 0.326, 0.4143, 0.9653], ["O", 0.7873, 0.0989, 0.7515], ["O", 0.7927, 0.9682, 0.0888], ["Si", 0.8289, 0.2286, 0.7576], ["O", 0.9542, 0.9801, 0.8931], ["O", 0.8812, 0.4252, 0.5005], ["Si", 0.3244, 0.2977, 0.6981], ["O", 0.5702, 0.7229, 0.7929], ["Si", 0.7066, 0.2322, 0.1137], ["O", 0.5987, 0.3051, 0.1564], ["O", 0.5627, 0.9508, 0.1001], ["O", 0.2659, 0.2677, 0.8164], ["O", 0.1356, 0.79, 0.5313], ["O", 0.4604, 0.4117, 0.2965], ["Si", 0.7962, 0.0198, 0.2229], ["Si", 0.3577, 0.4712, 0.3661], ["Si", 0.1003, 0.6644, 0.57], ["Si", 0.3079, 0.9377, 0.8336], ["O", 0.453, 0.7312, 0.2305], ["Hf", 0.5741, 0.3807, 0.7327], ["O", 0.1228, 0.0254, 0.0348], ["O", 0.1714, 0.9321, 0.8416], ["O", 0.806, 0.3167, 0.0715], ["O", 0.6538, 0.5137, 0.2267], ["O", 0.4874, 0.9355, 0.3782], ["Si", 0.4354, 0.7016, 0.8011], ["O", 0.0576, 0.8178, 0.0025], ["Si", 0.2004, 0.0963, 0.353], ["O", 0.065, 0.8051, 0.3014], ["O", 0.7012, 0.9549, 0.291]]}, "structure_after_r2scan": {"lattice_angstrom": [[11.868, 0.256, 0.182], [0.256, 11.796, 0.175], [0.182, 0.175, 11.795]], "sites_fractional": [["O", 0.2451, 0.7321, 0.1489], ["O", 0.3963, 0.6113, 0.9005], ["O", 0.9854, 0.4022, 0.9788], ["O", 0.2712, 0.2521, 0.5903], ["O", 0.8873, 0.224, 0.8895], ["O", 0.3094, 0.9194, 0.5257], ["O", 0.4264, 0.2004, 0.9669], ["Si", 0.0814, 0.9424, 0.9519], ["Si", 0.9326, 0.8424, 0.3003], ["O", 0.0945, 0.3752, 0.5619], ["Si", 0.8974, 0.5525, 0.4485], ["O", 0.863, 0.8182, 0.4196], ["O", 0.6139, 0.5149, 0.6496], ["Si", 0.2126, 0.8663, 0.4479], ["Si", 0.3411, 0.5508, 0.605], ["O", 0.8425, 0.5655, 0.0589], ["Si", 0.4615, 0.088, 0.6934], ["O", 0.3422, 0.0388, 0.7372], ["O", 0.3014, 0.5779, 0.2971], ["O", 0.6787, 0.727, 0.3425], ["Si", 0.9221, 0.2888, 0.0066], ["Si", 0.6816, 0.8873, 0.0544], ["Si", 0.4334, 0.4901, 0.9598], ["O", 0.8148, 0.6461, 0.7583], ["O", 0.6716, 0.7936, 0.5605], ["O", 0.2094, 0.5814, 0.5878], ["Si", 0.9678, 0.5364, 0.0092], ["O", 0.2091, 0.228, 0.0278], ["O", 0.6862, 0.9228, 0.9202], ["O", 0.0255, 0.6797, 0.6836], ["Hf", 0.676, 0.6651, 0.6763], ["O", 0.8718, 0.5571, 0.3176], ["O", 0.527, 0.4277, 0.8747], ["O", 0.7565, 0.1498, 0.2058], ["Si", 0.9675, 0.385, 0.6126], ["O", 0.3305, 0.0963, 0.3869], ["Hf", 0.8057, 0.0438, 0.9105], ["O", 0.9285, 0.264, 0.6647], ["O", 0.1362, 0.2039, 0.4282], ["Hf", 0.5663, 0.8441, 0.2654], ["O", 0.2828, 0.7887, 0.3598], ["O", 0.3527, 0.8147, 0.7994], ["O", 0.3985, 0.6451, 0.6742], ["Si", 0.9449, 0.6014, 0.7624], ["Si", 0.7496, 0.7531, 0.4544], ["Si", 0.4018, 0.0008, 0.4646], ["Hf", 0.5161, 0.0566, 0.9574], ["O", 0.5513, 0.0597, 0.7897], ["O", 0.7231, 0.3133, 0.7522], ["O", 0.0191, 0.6033, 0.4769], ["Si", 0.1259, 0.146, 0.0989], ["O", 0.1698, 0.1342, 0.2264], ["Si", 0.3233, 0.709, 0.2557], ["Si", 0.3104, 0.2756, 0.9505], ["O", 0.1473, 0.9801, 0.3955], ["O", 0.4846, 0.5004, 0.0828], ["O", 0.9574, 0.4726, 0.7149], ["O", 0.4052, 0.524, 0.4856], ["O", 0.7956, 0.6295, 0.5131], ["O", 0.6785, 0.7657, 0.1159], ["O", 0.9891, 0.6026, 0.8888], ["O", 0.8929, 0.7611, 0.1992], ["Si", 0.1906, 0.3056, 0.491], ["Hf", 0.0813, 0.7285, 0.1431], ["O", 0.3659, 0.4307, 0.6824], ["O", 0.0575, 0.5722, 0.0989], ["O", 0.4768, 0.0582, 0.5613], ["O", 0.2649, 0.3833, 0.4051], ["O", 0.911, 0.9788, 0.268], ["O", 0.6753, 0.1506, 0.999], ["Hf", 0.7723, 0.6274, 0.1973], ["Si", 0.5513, 0.4377, 0.1874], ["O", 0.3811, 0.9704, 0.945], ["O", 0.4589, 0.2354, 0.6937], ["O", 0.9979, 0.2008, 0.0834], ["O", 0.3271, 0.4081, 0.9733], ["O", 0.7969, 0.1012, 0.7539], ["O", 0.7895, 0.9647, 0.0892], ["Si", 0.8341, 0.2302, 0.7583], ["O", 0.9606, 0.9901, 0.9074], ["O", 0.889, 0.4274, 0.5088], ["Si", 0.3298, 0.2988, 0.6972], ["O", 0.5614, 0.7175, 0.7887], ["Si", 0.7019, 0.2324, 0.1068], ["O", 0.5949, 0.309, 0.1501], ["O", 0.5623, 0.9492, 0.1012], ["O", 0.2713, 0.2723, 0.8176], ["O", 0.1318, 0.7896, 0.5276], ["O", 0.463, 0.4177, 0.2948], ["Si", 0.7878, 0.0158, 0.2214], ["Si", 0.3594, 0.4748, 0.3677], ["Si", 0.0969, 0.6643, 0.5663], ["Si", 0.3117, 0.941, 0.8347], ["O", 0.4536, 0.7325, 0.2298], ["Hf", 0.5738, 0.3793, 0.7281], ["O", 0.1257, 0.021, 0.0504], ["O", 0.1766, 0.946, 0.8507], ["O", 0.8016, 0.3155, 0.068], ["O", 0.6526, 0.5147, 0.2172], ["O", 0.4824, 0.9288, 0.3802], ["Si", 0.4277, 0.6987, 0.7956], ["O", 0.0646, 0.8181, 0.0048], ["Si", 0.1963, 0.1011, 0.3568], ["O", 0.064, 0.8056, 0.2964], ["O", 0.6934, 0.9507, 0.2897]]}, "run_times": ["r²SCAN and HSE06 on the channel's crystal in our DFT code (8 atoms): 55 s on 16 vCPUs (Intel Xeon).", "melt, quench and vibrations of the glass with PET-MAD, 6 runs (105 atoms): 878 to 936 s each on 4 vCPUs (Intel Xeon).", "r²SCAN relaxation of the glass in our DFT code, 6 runs (105 atoms): 92 to 231 s each on 16 vCPUs (AMD EPYC, Intel Xeon).", "levels of the glass in our DFT code, once with HSE06 and twice with dielectric-dependent PBE0, 6 runs (105 atoms): 227 to 608 s each on 16 vCPUs (AMD EPYC, Intel Xeon).", "melt and quench of the insulator on the channel with PET-MAD, 10 runs (254 atoms): 871 to 1,329 s each on 16 vCPUs (AMD EPYC, Intel Xeon).", "r²SCAN relaxation of the stack in our DFT code, 10 runs (254 atoms): 253 to 1,025 s each on 16 vCPUs (AMD EPYC, Intel Xeon)."]}